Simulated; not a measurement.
{"formula": "ScTaV2O6", "space_group": "R3", "property": "band gap", "method": {"name": "HSE06, without phonons or spin–orbit coupling, but for the values that name the coupling", "program": "dft", "known_error": "In our tests on seven magnetic oxides of Ti or V, HSE06's gap was 0.9 to 2.2 eV wider than the measured one."}, "notes": ["The least direct gap is taken within one spin.", "HSE06's band edges were sought on its k-mesh, at points where the ground state's bands lie at or near their edges, and where its own levels pointed to a narrower gap. So a place that symmetry doesn't fix is usually taken from those bands, and is only rough.", "HSE06 can hold up moments and open a false gap in a compound that is really a metal, as many with one d electron or a mixed valence are.", "That is with the moments along c, and is only an estimate, since a magnet's band edges may be other states in the two methods.", "Coordinates of k are in the reciprocal axes of the conventional cell.", "The remaining notes are on the crystal's structure and ground state.", "r²SCAN+U can choose the wrong magnetic order, or give one to a crystal that really has none."], "caution": "The crystal's structure or ground state is in some doubt; see the notes after the results.", "values": {"band_gap_eV": 2.39, "gap_type": "indirect", "valence_top_at": "zone-boundary point k = (0, 0, 1.5)", "conduction_bottom_at": "near k = (0.2, 0.36, 0.73)", "least_direct_gap_eV": 2.65, "least_direct_gap_at": "near k = (0.16, 0.36, 0.78)", "band_gap_with_spin_orbit_eV": 2.34, "sizes_of_the_largest_moments_within_atomic_spheres_μB": {"V": 2.14}}, "structure": {"cell": {"a": 5.225, "c": 14.32}, "sites": [["Sc", "3a", 0, 0, 0], ["Ta", "3a", 0, 0, 0.4961], ["V", "3a", 0, 0, 0.2979], ["V", "3a", 0, 0, 0.7978], ["O", "9b", 0.0304, 0.6892, 0.5613], ["O", "9b", 0.0417, 0.3651, 0.0658]], "relaxed_in": "r²SCAN+U (U = 1 eV on V)", "starting_structure": "a calculated one from the Alexandria database"}, "ground_state": {"method": "r²SCAN+U", "program": "dft", "energy_above_hull_meV_per_atom": 6, "band_gap_eV": 1.64, "band_gap_with_spin_orbit_eV": 1.59, "magnetic_order": "ferrimagnetic"}, "notes_on_the_results": {"notes": ["Both edges belong to the spin of the positive moments.", "The gap with spin–orbit coupling is HSE06's, less the 0.05 eV that the coupling takes from the gap in r²SCAN+U on this structure.", "The remaining notes are on the crystal's structure and ground state.", "The lowest calculated mixture of competing phases rests on the fitted energy of V, with which that metal's compounds are usually off by 0.1 eV for each of its atoms, and seldom by over 0.3. Alloys and other metal-rich compounds of V are left out in r²SCAN+U, and one of them might lower the mixture.", "Its opposed V moments are equal, as in an antiferromagnet, and it counts as ferrimagnetic only because no symmetry relates their sites."]}, "run_times": {"this_property": ["HSE06 single point with band energies (10 atoms, 4×4×4 k-mesh, bands at 4 k-points, spin-polarised): 36 s on 16 vCPUs (AMD EPYC)."]}}